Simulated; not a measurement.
{"formula": "Y2Fe2Ni15", "space_group": "R-3m", "property": "relaxed structure and formation energy", "method": {"name": "r²SCAN", "program": "dft", "known_error": "On magnetic metals in our tests, it missed measured formation enthalpies by 0.08 eV per atom and volumes by 2% on average. Its competing phases and elements may have used any of our builds. Put on one zero, their energies agreed within 0.13 meV per atom in nine of ten, but about one magnetic run in fifty ended in another state."}, "notes": ["A learned potential took the relaxation's first steps, and DFT finished it. No distortion of lower symmetry was looked for, except any that an order of spins or orbitals brings, so the crystal may be unstable against one.", "The hull is built from a list of measured and predicted phases of these elements, in the same method. Most of those were relaxed by a learned potential and then loosely by DFT, which in a few left the potential's cell as it was.", "In our tests the cohesive energies of 22 transition metals missed by 0.4 eV per atom on average, and a compound carries its elements' errors in proportion.", "The states at the Fermi level are averaged over about 0.1 eV.", "A label such as Ni1 counts that element's sites, in the structure's order.", "Our list of phases has no other structure of this formula, so none was compared.", "r²SCAN puts the magnetic metals Cr, Fe and Co too low in energy beside many of their compounds, so one that has been made can seem unstable, most of all where that element is among its competing phases. In our tests, the formation energies of CoSb, Co₂P, Zr₂Co, HfCo₂, FeGe, FeSi and Cr₃Si lay about 0.1 to 0.2 eV per atom above measured ones, but those of Pt's alloys with Cr or Fe (CrPt₃, FePt, FePt₃ and Fe₃Pt) lay about as far below.", "r²SCAN can give a metal moments that are too large, or that the real one lacks, and can choose the wrong order."], "values": {"formation_energy_eV_per_atom": -0.192, "energy_above_hull_meV_per_atom": 40, "cohesive_energy_eV_per_atom": 4.79, "band_gap_eV": 0.0, "states_at_fermi_level_per_eV_per_atom": 0.91, "unenhanced_sommerfeld_coefficient_mJ_per_K2_per_mol_of_atoms": 2.15, "density_g_per_cm3": 8.25, "volume_Å3_per_atom": 12.4, "magnetic_order": "ferromagnetic", "kind_of_order_is_decided_in_this_method": true, "net_moment_μB_per_formula_unit": 13.3, "dimensions_of_bonding": 3, "is_polar": false, "nearest_neighbours_Å": {"Fe–Fe": 2.28, "Ni–Ni": 2.36, "Y–Ni": 2.91}, "neighbours": {"Y": "18 Ni at 2.91 to 3.19 Å and 1 Fe at 3.00 Å", "Fe": "1 Fe at 2.28 Å, 12 Ni (3 at 2.53, 3 at 2.56 and 6 at 2.69 Å) and 1 Y at 3.00 Å", "Ni1": "8 Ni (4 at 2.36 and 4 at 2.37 Å), 2 Fe at 2.53 Å and 2 Y at 3.19 Å [icosahedron]", "Ni2": "8 Ni at 2.36 to 2.52 Å, 2 Fe at 2.69 Å and 2 Y at 2.91 Å [distorted icosahedron]", "Ni3": "8 Ni at 2.37 to 2.52 Å, 1 Fe at 2.56 Å and 3 Y (1 at 2.97, 1 at 3.10 and 1 at 3.12 Å) [distorted icosahedron]"}, "shortest_distances_of_other_pairs_Å": {"Y–Y": 3.76}, "lowest_mixture_of_other_formulas": [{"formula": "YNi5", "space_group": "P6/mmm", "share_of_atoms": 0.553, "formation_energy_eV_per_atom": -0.292, "structure_is_from": "the Materials Project"}, {"formula": "FeNi3", "space_group": "Pm-3m", "share_of_atoms": 0.368, "formation_energy_eV_per_atom": -0.13, "structure_is_from": "the Materials Project"}, {"formula": "YFeNi4", "space_group": "Cmmm", "share_of_atoms": 0.079, "formation_energy_eV_per_atom": -0.283, "structure_is_by_analogy": true}], "energy_above_that_mixture_meV_per_atom": 40}, "structure": {"cell": {"a": 8.232, "c": 12.042}, "sites": [["Y", "6c", 0, 0, 0.3437], ["Fe", "6c", 0, 0, 0.0946], ["Ni", "9d", 0.5, 0, 0.5], ["Ni", "18f", 0.2961, 0, 0], ["Ni", "18h", 0.1654, 0.8346, 0.1768]], "relaxed_in": "r²SCAN", "before_relaxation": {"source": "a calculated one from the Alexandria database", "space_group": "R-3m", "cell": {"a": 8.296, "c": 12.164}, "sites": [["Y", "6c", 0, 0, 0.3427], ["Fe", "6c", 0, 0, 0.0943], ["Ni", "9d", 0.5, 0, 0.5], ["Ni", "18f", 0.2963, 0, 0], ["Ni", "18h", 0.1655, 0.8345, 0.1779]]}}, "notes_on_the_results": {"notes": ["The formation energy is relative to hcp Y (ferromagnetic in r²SCAN, unlike the real metal; the moments lower that metal by about 40 meV per Y atom), ferromagnetic bcc Fe and ferromagnetic fcc Ni.", "The relaxed crystal is itself among the listed phases, one from Alexandria."]}, "run_times": {"relaxation_and_ground_state": ["The learned potential PET-OMat, first guess at the structure, which DFT may not use (19 atoms): 13 s on 4 vCPUs (Intel Xeon).", "r²SCAN single point (19 atoms, 50 k-points, spin-polarised): 12 s on 4 vCPUs (AMD EPYC 9R45).", "r²SCAN single point, 2 runs (spin-polarised, light settings): 15 s (19 atoms, 256 k-points) and 2.5 min (76 atoms, 64 k-points) on 16 vCPUs (AMD EPYC).", "r²SCAN single point (19 atoms, 400 k-points, spin-polarised): 4 s on one H100 GPU.", "r²SCAN relaxation (19 atoms, 175 k-points, spin-polarised, 6 steps): 32 s on 16 vCPUs (AMD EPYC).", "r²SCAN single point (19 atoms, 175 k-points, light settings): 25 s on 4 vCPUs (Intel Xeon).", "r²SCAN single point, 10 runs (spin-polarised): from 10 s (19 atoms, 196 k-points, light settings) to 3.5 min (38 atoms, 108 k-points, light settings) on 16 vCPUs, summing to 11 min.", "r²SCAN single point, 2 runs (spin-polarised, light settings): 54 s (19 atoms, 175 k-points) and 2.0 min (38 atoms, 108 k-points) on 16 vCPUs (AMD EPYC).", "r²SCAN relaxation (38 atoms, 96 k-points, spin-polarised, 5 steps): 67 s on 16 vCPUs (AMD EPYC).", "r²SCAN single point with band energies (19 atoms, 400 k-points, bands at 110 k-points, spin-polarised): 5 s on one H100 GPU.", "Together these used 4.9 vCPU-hours and 8 s of an H100."]}}